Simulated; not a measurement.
{"formula": "Ba3Sr4Au2", "space_group": "C2/m", "property": "orbital make-up of the electronic states", "method": {"name": "r²SCAN, with Löwdin's projections of the states", "program": "our DFT code", "known_error": "In our tests on 61 crystals, our DFT code and VASP agreed within 0.05 eV on a centre and 1 point on a share nine times in ten, but another choice of orbitals often changes a share by 10 to 60% of itself, and typically moves a centre by 0.1 eV, or by 0.3 for an early metal's d and 0.7 for a metal's p."}, "notes": ["Our DFT code projects the states on free atoms' orbitals, made orthogonal by Löwdin's method, and our own script averages over energy, so counts and shares are approximate.", "A shell's centre is the mean energy of the middle 80% of its filled states, over all its element's atoms, and its marks are the means around their 10% and 90% points. Its count includes its share of the bonds, so a formally empty shell has one too.", "Energies are from the Fermi level, and states are counted down to −12 eV, or −17 for Ba 5p. A shell may have gaps between its marks, so its centre is a mean and needn't be a level. Weight in a distant band can pull a mark far out, and the centre too.", "Densities of states are of both spins, and are converged to about 5%, except beside narrow peaks and in dips. Those at the Fermi level are averaged over about 0.1 eV, so beside a steep edge they take in its tail.", "The rest of the states lies in shells that aren't named, such as most elements' outer s, or in no orbital, as between the atoms. Most metals' empty p shells aren't projected on, so their neighbours' counts and shares take in part of that weight.", "The empty d shells of Ba and Sr are projected on for the shares, and not for the counts.", "The d shells of Ba and Sr are wide enough to take in part of the neighbours' states, so their weight at the Fermi level can be too high.", "These states are calculated without spin–orbit coupling, which would split Au 5d and Ba 5p.", "The remaining notes are on the crystal's structure and ground state.", "r²SCAN can give a metal moments that are too large, or that the real one lacks, and can choose the wrong order."], "caution": "The crystal's structure or ground state is in some doubt; see the notes after the results.", "values": {"filled_shells": {"Ba 5p": {"electrons_per_atom": 6.0, "centre_eV": -14.86, "lower_mark_eV": -15.0, "upper_mark_eV": -14.7}, "Au 5d": {"electrons_per_atom": 9.9, "centre_eV": -4.91, "lower_mark_eV": -5.0, "upper_mark_eV": -4.8}}, "states_at_the_fermi_level_per_eV_per_atom": 0.74, "mean_states_per_eV_per_atom_in_ranges_from_the_fermi_level": {"−1.5 to 0 eV": 0.72, "−0.3 to 0 eV": 0.76, "0 to 0.3 eV": 0.94, "0 to 1.5 eV": 1.47}, "shares_at_the_fermi_level_percent": {"Ba 5d": 40, "Sr 4d": 31, "Au 5d": 1, "the rest": 28}, "states_at_the_fermi_level_per_eV_per_atom_of_its_element": {"Ba 5d": 0.89, "Sr 4d": 0.51, "Au 5d": 0.021}}, "structure": {"cell": {"a": 21.373, "b": 4.546, "c": 10.861, "beta": 117.44}, "sites": [["Ba", "2a", 0, 0, 0], ["Ba", "4i", 0.3594, 0, 0.176], ["Sr", "4i", 0.0727, 0, 0.4282], ["Sr", "4i", 0.2927, 0, 0.6941], ["Au", "4i", 0.3195, 0, 0.4295]], "relaxed_in": "r²SCAN", "starting_structure": "a calculated one from the Alexandria database"}, "ground_state": {"method": "r²SCAN", "program": "our DFT code", "energy_above_hull_meV_per_atom": 44, "magnetic_order": "ferromagnetic", "kind_of_order_is_decided_in_this_method": false}, "notes_on_the_results": {"notes": ["Within 1.5 eV of the Fermi level the density of states, per eV and atom and averaged over about 0.1 eV, is highest (1.97) at the upper end of that range. Within 1.5 eV of the Fermi level it is lowest (0.59) at the lower end of that range.", "The remaining notes are on the crystal's structure and ground state.", "The magnetic order is undecided, since no order with opposed spins was tried."]}, "run_times": {"this_property": ["Our DFT code, r²SCAN single point with density of states, 2 runs (9 atoms, 256 k-points, 1,575-point k-mesh for the density of states, spin-polarised): 14 to 16 min each on 16 vCPUs (AMD EPYC).", "Of these, the runs added for the analysis of the shells (methods run: r²SCAN) used 4.4 vCPU-hours.", "Of these, the runs added for the analysis of the Fermi level (methods run: r²SCAN) used 3.6 vCPU-hours.", "A calculation may also rest on runs that weren't added for it."]}}